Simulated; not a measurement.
{"title": "Selective deposition: Ru(tmm)(CO)₃ [tricarbonyl(trimethylenemethane)ruthenium] on a layer of the inhibitor HCOOH [formic acid] on bare Cu(111)", "layer": {"each_molecule_binds_by": "HCOOH → CHO₂* + ½ H₂", "molecules_in_the_full_cell": 10, "molecules_per_nm2": 6.7, "note": "The layer is taken as given here, whether or not it would form and last at a process's temperature."}, "notation": "A star marks what is bound to the surface, and an inhibitor's group is written as its formula in square brackets.", "series": [{"series": "Selective deposition: Ru(tmm)(CO)₃ [tricarbonyl(trimethylenemethane)ruthenium] on a layer of HCOOH [formic acid] on each surface", "what_changes": "the surface"}, {"series": "Selective deposition: each precursor on a layer of HCOOH [formic acid] on bare Cu(111)", "what_changes": "the precursor"}, {"series": "Selective deposition: Ru(tmm)(CO)₃ [tricarbonyl(trimethylenemethane)ruthenium] on a layer of each inhibitor on bare Cu(111)", "what_changes": "the inhibitor"}], "method": {"slab": "The slab was cut from the bulk crystal, with 4 atomic layers. The lowest 2 are held at the bulk's places. Its pattern was then repeated in a wider cell. Learned potentials proposed the layer's packing. For this record DFT relaxed all but the 54 held atoms of the slab's 148 (Cu₁₀₈C₁₀H₁₀O₂₀), in a periodic cell of 13.08 by 13.08 Å at 120° (1.48 nm²) that is 27.5 Å high. Those atoms and that height are the full layer's.", "dft": "Plane-wave PAW DFT, with a cutoff of 540 eV (around which the plane waves fade out), a 2×2 mesh of k-points shifted from Γ by 0.5 and 0.5 of a step, Gaussian smearing of 0.2 eV and a dipole correction. Each gas is one molecule in a box, at the same cutoff. Structures were converged on r²SCAN+rVV10's own forces, to 0.05 eV/Å, or at worst 0.1, unless a doubt says otherwise, by our optimiser, in which a learned potential only chooses the next point. Each energy is then a single point with a search for lower electronic states, magnetic ones included. The values in optB88-vdW and rev-vdW-DF2 are such single points on r²SCAN+rVV10's structures, and not those methods' own minima or saddles.", "search": "The structures were proposed by the potential PET-MAD (PET-MAD-S 1.6, learned from r²SCAN without spin), with D3(BJ) added. For binding, the whole precursor was dropped on the layer from up to 32 starts, and the lowest were briefly annealed with the layer. A reaction's own start counts as bound too, unless the potential's way in to it has a hump that would hinder it. A lower start behind such a hump is noted, or listed as a reaction if it binds by over 1.8 eV. Each search's energies count from the lowest, in DFT, of a few forms of the layer alone, among them any lower one that it had itself made. These reactions were searched, unless a note says otherwise: up to three sorts with the face itself, at the roomiest places that the layer leaves, and the likeliest of a few sorts of attack on the inhibitor. For each, the precursor was lowered into the layer from up to 32 starts, held with its bonds half made, and annealed. The lowest structures were climbed to saddles, or scanned along those bonds. Where the top was low, the precursor was also drawn back out by stages, to look for a higher point on its way in. DFT then converged the best path's top and its products, but didn't follow the path between them. A saddle has a negative curvature in DFT along the reacting bonds, and may have soft unstable motions besides. Where none was reached, the top is a structure that springs held, without the springs' energy, which can lie above or below the true saddle. Where the way in has a top too, the values are for the one whose free energy at 500 K is estimated to be higher, and each rate takes whichever is higher by its own method and temperature. One search or more was repeated with springs that keep the face's reacting atoms or the attacked inhibitor in place, as its first path had strayed. That can also bar a real path, such as one that pulls an atom out of the face. On one way in or more, any CO or NO that lay side-on on its own metal, clear of the surface, was straightened and relaxed again. A second learned potential also annealed some of the best structures, and its structure is used where DFT found that clearly lower. A lower pose or path, or another reaction altogether, may exist.", "states": "All of these are r²SCAN+rVV10's, unless a key names another method. An atom's number is its place in the cell, and a bonded neighbour is any atom within about 1.3 times the sum of the covalent radii, which at a saddle can be a mere contact. Energies count from the surface before the step, with any arriving gas far away. The dipole is the whole cell's, and is positive where its positive end is on top. The room above a site is the mean distance to the inhibitors' nearest heavy atom from points 1.5, 3 and 4.5 Å above it, each counted up to 6 Å. Positions are those of the precursor and the atoms that hold it, with the vacuum along +z.", "rates": "Rates are by transition-state theory, from each named method's energies on r²SCAN+rVV10's structures, with a value for each temperature. The spread is the range of the methods' logarithms. rev-vdW-DF2 and optB88-vdW are close kin, so their agreement shows little. Gases are ideal, with their translation, rigid rotation, symmetry number and spin. Estimated vibrations come from a rule of ours, which turns a gas's rigid motions into soft vibrations and is fitted to calculated ones, so their prefactors are only typical ones. On 919 calculated states, most of them outside that fit, it misses the free energy's thermal part by 12% on average (about 13-fold in a rate at 280 °C), and by far more with bulky ligands, so it's shifted to match a like calculated state where there is one. For a bulky precursor that is bonded or reacting on an insulator's layer, that shift instead comes from fits of ours to how tightly its structure is held, made on about 4,000 calculated states. With each face left out in turn, they miss those states' thermal part by 5% on average (about threefold in a rate at 250 °C). They're less sure in the most crowded states, and at a top that is no saddle. On a conductor's layer the same fits are used, and are less sure, since they were made on insulators. They're corrected there by half of their mean miss on the clean face, for that precursor or else for others. Every site is taken to cover 0.2 nm², to match the calculated one, to ignore its neighbours and to trap each molecule that strikes it while it's empty. Desorption follows from that by detailed balance. “At once” marks a constant over kT/h, about 10¹³ s⁻¹, where this theory fails and no spread is given. A reaction's rate is how fast an unreacted site is converted for good, if that were its only reaction. A product can fall back until its by-product leaves, or until a further step uses it up, which is assumed to take a second. Only the time that a site spends unreacted is counted, so a rate can exceed that step's. The rate includes the wait for a molecule, so it can't exceed the collisions, and methods that all reach that limit may still differ on the barrier. Tunnelling, other conformers and a weakly bound molecule's free gliding are left out, so the spread isn't the whole error. These are single steps on an ideal face, and not rates of growth."}, "known_errors": ["This method's transition states missed our check against measurements: r²SCAN+rVV10 put 18 of 19, mostly of small molecules on silicon and metals, lower against the gas than experiments do, and was off by 0.38 eV on average (76% of their mean size, or 3.7 decades in a rate at 250 °C), and rev-vdW-DF2 by 0.30 eV (59%). A second check judged r²SCAN+rVV10's mean errors by pass marks that we fixed beforehand. Its measurements are mostly of small molecules, and its desorptions mostly of weakly bound ones, near 200 K. The 55 free-energy barriers to desorption from metals were 22% off, mostly too high, which passes, but is no better than guessing one value for all (rev-vdW-DF2 was 30% off, mostly too low, and misses). Without Au and Ag r²SCAN+rVV10's error is 32%, which would miss. The 31 on bare oxides and graphite were 18% off, which passes (rev-vdW-DF2 was 29% off, and misses). The 20 prefactors of desorption were 1.5 decades off, mostly too high, which only just passes, but is no better than guessing one value for all. The 16 free-energy barriers to a first reaction on metals were 26% off, mostly too low, which misses (rev-vdW-DF2 was 26% off, mostly too low, and misses). The 14 free-energy barriers to a layer's decomposition on metals were 51% off, mostly too high, which misses, and is no better than guessing one value for all (rev-vdW-DF2 was 50% off, and misses). The worst was four times too high, in a perfect layer that left its fragments no free site, and 3 more layers gave no value. The 10 chances that a precursor reacts at a collision were 4.2 decades off, too high in 8, which misses, and is no better than guessing one value for all (rev-vdW-DF2 was 4.0 decades off, too high in 8, and misses). About half of those references are our estimates from the dose that saturates a face, whereas the calculation is for its best site. The 12 chances that H₂ or CH₄ reacts at a collision with a metal were 1.6 decades off, too high in 12, which passes (rev-vdW-DF2 was 1.0 decades off, too high in 10, and passes). The 43 full layers' densities were 27% off, which misses. On metals the outcome was right for 42 of 43 molecules that react on heating, and 18 of 27 that leave whole, which misses. Another 5 of its slowest cases hadn't ended. No rate was checked for a precursor of Mo, Ru or Hf, on a native oxide, or for any precursor on a layer.", "The layer is one packing in a small periodic cell, on an ideal slab, and a missing molecule repeats in every cell. A real layer has a range of gaps, and boundaries and dirt, and can spread aside to make room. A co-reactant can also change it, as by hydrolysing a silane's remaining ligands. So these numbers don't say whether a real film grows. No barrier in a layer has been checked against a measurement.", "Forty cases on layers were searched again, from another seed and with twice the effort. In r²SCAN+rVV10, 76 bound states moved by 0.06 eV on average (5% of the binding), and three were lower by 0.2 to 0.9 eV. 126 reactions' tops moved by 0.15 eV (13% of their mean distance from the gas's level): 12 were lower by 0.2 to 1.3 eV, and 14 higher by 0.2 to 1.0. So the fastest rate at 250 °C moved over a hundredfold on 17 of 75 faces. Both searches share their potentials and their rules for sites, and can miss the same path.", "Outside the rates, energies are electronic ones, extrapolated to no smearing, with no zero-point, thermal or entropy terms and no spin–orbit coupling. They hold for this slab and coverage, and the slab's size wasn't varied for this case.", "These are calculated steps on ideal slabs, and no forecast of whether or where a film grows, even where the methods agree. A rule that we built on such steps called 22 of 50 published cases of selective deposition rightly (44%), where always saying “no selectivity” gets 25."], "on_the_full_layer": {"the_layer_alone": {"room_above_the_roomiest_site_Å": 2.0, "work_function_eV": 3.89, "dipole_e_Å": 0.85}, "binding": {"value": {"quantity": "adsorption energy of the whole precursor, which is negative where it binds", "eV": {"r²SCAN+rVV10": -0.55, "optB88-vdW": -0.62, "rev-vdW-DF2": -0.44}, "agreement": "The slab's 3 methods with dispersion agree on the sign, and span 0.18 eV, or 33% of r²SCAN+rVV10's value."}, "held_by": "no bond or hydrogen bond, going by distances", "shortest_distances_Å": {"its H to an inhibitor's O": 2.41}, "height_of_its_Ru_above_the_undisturbed_layer's_highest_heavy_atom_Å": 3.9, "bader_charge_of_the_bound_molecule_e": -0.01}, "reactions": [{"sort": "scission of its Ru–CO bond", "equation": "Ru(tmm)(CO)₃ → Ru(tmm)(CO)₂* + CO*"}, {"sort": "scission of its Ru–tmm bond", "equation": "Ru(tmm)(CO)₃ → Ru(CO)₃* + tmm*", "outcome": "Its products didn't keep their bonds as DFT relaxed them."}, {"sort": "an attack at a lone pair of the inhibitor's O", "equation": "[CHO₂]* + Ru(tmm)(CO)₃ → [CHO₂]Ru(tmm)(CO)₂* + CO", "outcome": "DFT converged a saddle. On the way in between the inhibitors, the potential found no hump that lay above both its own top of the reaction and a level 1.1 eV under the gas.", "doubts": ["Some of these results are doubtful; see the notes after them."], "values": [{"quantity": "energy of the saddle, from the layer and the gas apart", "eV": {"r²SCAN+rVV10": 1.3, "optB88-vdW": 1.06, "rev-vdW-DF2": 1.32}, "agreement": "The slab's 3 methods with dispersion agree on the sign, and span 0.26 eV, or 20% of r²SCAN+rVV10's value."}, {"quantity": "barrier, from the bound precursor to the saddle", "eV": {"r²SCAN+rVV10": 1.85, "optB88-vdW": 1.68, "rev-vdW-DF2": 1.75}, "agreement": "The slab's 3 methods with dispersion span 0.17 eV, or 9% of r²SCAN+rVV10's value."}, {"quantity": "reaction energy with all the products on the surface, from the layer and the gas apart", "eV": {"r²SCAN+rVV10": 0.68, "optB88-vdW": 0.45, "rev-vdW-DF2": 0.73}, "agreement": "The slab's 3 methods with dispersion agree on the sign, and span 0.28 eV, or 41% of r²SCAN+rVV10's value."}, {"quantity": "reaction energy with its last product in the gas, from the layer and the gas apart", "eV": {"r²SCAN+rVV10": 0.89, "optB88-vdW": 0.7, "rev-vdW-DF2": 0.91}, "agreement": "The slab's 3 methods with dispersion agree on the sign, and span 0.21 eV, or 24% of r²SCAN+rVV10's value."}], "states": [{"state": "the reaction's top", "energy_eV": 1.3, "lengths_Å": {"Ru149–O115": 2.59, "Ru149–C160": 2.65}, "height_of_its_Ru_above_the_undisturbed_layer's_highest_heavy_atom_Å": 3.3, "bonded_neighbours_Å": {"O115": "C114 1.21", "Ru149": "C162 1.87, C164 1.88, C151 2.08, C153 2.14, C150 2.28, C152 2.29", "C160": "O161 1.14"}, "bader_charges_e": {"O115": -1.22, "Ru149": 0.91, "C160": 1.14}, "work_function_eV": 4.56, "dipole_e_Å": 0.3}, {"state": "the products on the surface", "energy_eV": 0.68, "lengths_Å": {"Ru149–O115": 2.18, "Ru149–C160": 5.09}, "height_of_its_Ru_above_the_undisturbed_layer's_highest_heavy_atom_Å": 2.9, "bonded_neighbours_Å": {"O115": "C114 1.23, Ru149 2.18", "Ru149": "C162 1.87, C164 1.88, C151 2.07, C153 2.17, C150 2.24, C152 2.26, O115 2.18", "C160": "O161 1.13"}, "bader_charges_e": {"O115": -1.21, "Ru149": 0.95, "C160": 1.22}, "work_function_eV": 4.8, "dipole_e_Å": 0.1}, {"state": "the surface without what leaves", "energy_eV": 0.89, "lengths_Å": {"Ru149–O115": 2.18}, "height_of_its_Ru_above_the_undisturbed_layer's_highest_heavy_atom_Å": 2.8, "bonded_neighbours_Å": {"O115": "C114 1.23, Ru149 2.18", "Ru149": "C162 1.87, C164 1.88, C151 2.07, C153 2.17, C150 2.25, C152 2.26, O115 2.18"}, "bader_charges_e": {"O115": -1.21, "Ru149": 0.94}, "work_function_eV": 4.76, "dipole_e_Å": 0.14}], "positions_Å": {"the reaction's top": "C114 -2.82 5.08 14.81; O115 -3.82 5.26 15.47; Ru149 -3.67 5.58 18.04; C150 -2.98 3.42 17.84; C151 -3.69 3.75 19.02; C152 -5.08 4.01 18.91; C153 -3.00 4.70 19.87; H154 -1.90 3.30 17.89; H155 -3.49 2.90 17.03; H156 -5.63 4.35 19.78; H157 -5.65 3.47 18.16; H158 -3.51 5.06 20.75; H159 -1.92 4.62 19.95; C160 -6.04 6.07 16.97; O161 -7.00 6.54 17.34; C162 -2.03 6.37 17.59; O163 -0.97 6.80 17.43; C164 -4.32 7.13 18.87; O165 -4.64 8.03 19.51"}, "notes_on_the_results": {"doubts": ["Its saddle wasn't followed down to the reactants and the products."]}}], "not_searched": ["The clean face's reaction Ru(tmm)(CO)₃ → C₇H₅O₃Ru* + H*, by C–H scission wasn't searched here."], "rates": {"celsius": [150, 250, 350], "gas_pressure_Pa": 10, "log10_collisions_with_a_site_per_second": [4.2, 4.2, 4.1], "the_whole_molecule": {"vibrations": "estimated", "entropy_of_adsorption_J_per_mol_K_at_250_C_and_1_bar": -184, "desorption": {"log10_rate_constant_per_second": {"r²SCAN+rVV10": [12.3, "at once", "at once"], "rev-vdW-DF2": ["at once", "at once", "at once"], "optB88-vdW": [11.5, 12.7, "at once"]}}, "log10_share_of_sites_taken_if_it_did_not_react": {"r²SCAN+rVV10": [-8.1, -9.1, -9.9], "rev-vdW-DF2": [-9.5, -10.3, -10.8], "optB88-vdW": [-7.3, -8.5, -9.3], "spread": [2.2, 1.8, 1.5]}}, "reactions": [{"equation": "Ru(tmm)(CO)₃ → Ru(tmm)(CO)₂* + CO*"}, {"equation": "[CHO₂]* + Ru(tmm)(CO)₃ → [CHO₂]Ru(tmm)(CO)₂* + CO, where the inhibitor's group is in square brackets", "vibrations": "estimated", "over_its_transition_state_from_the_bound_molecule": {"log10_prefactor_per_second_at_250_C": 13.7, "arrhenius_activation_energy_eV_at_250_C": {"r²SCAN+rVV10": 1.79, "rev-vdW-DF2": 1.69, "optB88-vdW": 1.62}, "log10_rate_constant_per_second": {"r²SCAN+rVV10": [-7.6, -3.6, -0.8], "rev-vdW-DF2": [-6.4, -2.6, 0.0], "optB88-vdW": [-5.5, -1.9, 0.6], "spread": [2.1, 1.7, 1.4]}}, "log10_reverse_rate_constant_per_second": {"r²SCAN+rVV10": [4.9, 6.3, 7.2], "rev-vdW-DF2": [5.3, 6.6, 7.5], "optB88-vdW": [5.0, 6.4, 7.3], "spread": [0.4, 0.3, 0.3]}, "desorption_of_its_by_product": "at once", "log10_chance_that_a_colliding_molecule_reacts_before_it_leaves": {"r²SCAN+rVV10": [-19.9, -16.9, -14.8], "rev-vdW-DF2": [-20.1, -17.0, -14.9], "optB88-vdW": [-17.0, -14.5, -12.8], "spread": [3.1, 2.5, 2.1]}, "log10_rate_per_site_per_second_if_it_were_the_only_reaction": {"r²SCAN+rVV10": [-15.7, -12.7, -10.6], "rev-vdW-DF2": [-15.9, -12.9, -10.8], "optB88-vdW": [-12.8, -10.4, -8.7], "spread": [3.1, 2.5, 2.1]}}]}}, "on_the_layer_with_one_molecule_missing": {"the_layer_alone": {"room_above_the_roomiest_site_Å": 3.0, "work_function_eV": 3.98, "dipole_e_Å": 0.77}, "binding": {"value": {"quantity": "adsorption energy of the whole precursor, which is negative where it binds", "eV": {"r²SCAN+rVV10": -0.79, "optB88-vdW": -0.89, "rev-vdW-DF2": -0.64}, "agreement": "The slab's 3 methods with dispersion agree on the sign, and span 0.25 eV, or 32% of r²SCAN+rVV10's value."}, "held_by": "no bond or hydrogen bond, going by distances", "shortest_distances_Å": {"its H to the face's Cu": 2.8}, "height_of_its_Ru_above_the_undisturbed_layer's_highest_heavy_atom_Å": 2.8, "bader_charge_of_the_bound_molecule_e": 0.0}, "reactions": [{"sort": "scission of its Ru–CO bond", "equation": "Ru(tmm)(CO)₃ → Ru(tmm)(CO)₂* + CO*"}, {"sort": "scission of its Ru–tmm bond", "equation": "Ru(tmm)(CO)₃ → Ru(CO)₃* + tmm*", "outcome": "Its products didn't keep their bonds as DFT relaxed them."}, {"sort": "an attack at a lone pair of the inhibitor's O", "equation": "[CHO₂]* + Ru(tmm)(CO)₃ → [CHO₂]Ru(tmm)(CO)₂* + CO", "outcome": "DFT converged a saddle, which in the learned potential leads from the whole precursor to the products. On the way in between the inhibitors, the potential found no hump that lay above both its own top of the reaction and a level 1.1 eV under the gas.", "values": [{"quantity": "energy of the saddle, from the layer and the gas apart", "eV": {"r²SCAN+rVV10": 0.79, "optB88-vdW": 0.73, "rev-vdW-DF2": 1.04}, "agreement": "The slab's 3 methods with dispersion agree on the sign, and span 0.31 eV, or 39% of r²SCAN+rVV10's value."}, {"quantity": "barrier, from the bound precursor to the saddle", "eV": {"r²SCAN+rVV10": 1.58, "optB88-vdW": 1.62, "rev-vdW-DF2": 1.68}, "agreement": "The slab's 3 methods with dispersion span 0.10 eV, or 6% of r²SCAN+rVV10's value."}, {"quantity": "reaction energy with all the products on the surface, from the layer and the gas apart", "eV": {"r²SCAN+rVV10": -0.05, "optB88-vdW": -0.04, "rev-vdW-DF2": 0.15}, "agreement": "The slab's 3 methods with dispersion disagree on the sign, and span 0.20 eV, about a value near zero."}, {"quantity": "reaction energy with its last product in the gas, from the layer and the gas apart", "eV": {"r²SCAN+rVV10": 0.97, "optB88-vdW": 0.73, "rev-vdW-DF2": 0.98}, "agreement": "The slab's 3 methods with dispersion agree on the sign, and span 0.25 eV, or 26% of r²SCAN+rVV10's value."}], "states": [{"state": "the reaction's top", "energy_eV": 0.79, "lengths_Å": {"Ru145–O127": 2.68, "Ru145–C156": 2.57}, "height_of_its_Ru_above_the_undisturbed_layer's_highest_heavy_atom_Å": 1.6, "bonded_neighbours_Å": {"O127": "C126 1.27, Cu103 2.04", "Ru145": "C160 1.87, C158 1.90, C147 2.08, C149 2.14, C148 2.27, C146 2.30", "C156": "O157 1.16, Cu98 2.08"}, "bader_charges_e": {"O127": -1.22, "Ru145": 0.88, "C156": 0.95}, "work_function_eV": 4.11, "dipole_e_Å": 0.67}, {"state": "the products on the surface", "energy_eV": -0.05, "lengths_Å": {"Ru145–O127": 2.2, "Ru145–C156": 4.62}, "height_of_its_Ru_above_the_undisturbed_layer's_highest_heavy_atom_Å": 2.5, "bonded_neighbours_Å": {"O127": "C126 1.23, Ru145 2.20", "Ru145": "C160 1.87, C158 1.88, C147 2.07, C149 2.16, C146 2.25, C148 2.25, O127 2.20", "C156": "O157 1.16, Cu98 2.01, Cu97 2.03, Cu102 2.05"}, "bader_charges_e": {"O127": -1.2, "Ru145": 0.95, "C156": 0.8}, "work_function_eV": 4.88, "dipole_e_Å": 0.04}, {"state": "the surface without what leaves", "energy_eV": 0.97, "lengths_Å": {"Ru145–O127": 2.21}, "height_of_its_Ru_above_the_undisturbed_layer's_highest_heavy_atom_Å": 2.2, "bonded_neighbours_Å": {"O127": "C126 1.23, Ru145 2.21", "Ru145": "C160 1.87, C158 1.88, C147 2.07, C149 2.16, C146 2.25, C148 2.26, O127 2.21"}, "bader_charges_e": {"O127": -1.21, "Ru145": 0.94}, "work_function_eV": 4.92, "dipole_e_Å": 0.01}], "positions_Å": {"the reaction's top": "Cu98 -3.64 1.20 12.29; Cu103 -1.49 0.04 12.16; C126 -0.14 0.08 14.60; O127 -1.24 0.52 14.14; Ru145 -2.77 0.98 16.29; C146 -1.54 -0.82 17.04; C147 -2.85 -0.67 17.56; C148 -3.94 -0.92 16.68; C149 -3.03 0.51 18.36; H150 -0.70 -0.53 17.66; H151 -1.35 -1.53 16.25; H152 -4.95 -0.71 17.01; H153 -3.84 -1.64 15.88; H154 -4.01 0.74 18.74; H155 -2.20 0.84 18.98; C156 -4.22 0.60 14.20; O157 -5.28 0.17 14.38; C158 -1.43 2.31 16.52; O159 -0.64 3.07 16.84; C160 -4.11 2.27 16.50; O161 -4.85 3.02 16.97"}}], "not_searched": ["The clean face's reaction Ru(tmm)(CO)₃ → C₇H₅O₃Ru* + H*, by C–H scission wasn't searched here."], "rates": {"celsius": [150, 250, 350], "gas_pressure_Pa": 10, "log10_collisions_with_a_site_per_second": [4.2, 4.2, 4.1], "the_whole_molecule": {"vibrations": "estimated", "entropy_of_adsorption_J_per_mol_K_at_250_C_and_1_bar": -184, "desorption": {"log10_prefactor_per_second_at_250_C": 17.6, "arrhenius_activation_energy_eV_at_250_C": {"r²SCAN+rVV10": 0.68, "rev-vdW-DF2": 0.53, "optB88-vdW": 0.77}, "log10_rate_constant_per_second": {"r²SCAN+rVV10": [9.5, 11.0, 12.1], "rev-vdW-DF2": [11.2, 12.5, "at once"], "optB88-vdW": [8.3, 10.1, 11.3], "spread": [2.9, 2.4, null]}}, "log10_share_of_sites_taken_if_it_did_not_react": {"r²SCAN+rVV10": [-5.2, -6.9, -7.9], "rev-vdW-DF2": [-7.0, -8.3, -9.1], "optB88-vdW": [-4.1, -5.9, -7.1], "spread": [2.9, 2.4, 2.0]}}, "reactions": [{"equation": "Ru(tmm)(CO)₃ → Ru(tmm)(CO)₂* + CO*"}, {"equation": "[CHO₂]* + Ru(tmm)(CO)₃ → [CHO₂]Ru(tmm)(CO)₂* + CO, where the inhibitor's group is in square brackets", "vibrations": "estimated", "over_its_transition_state_from_the_bound_molecule": {"log10_prefactor_per_second_at_250_C": 12.4, "arrhenius_activation_energy_eV_at_250_C": {"r²SCAN+rVV10": 1.53, "rev-vdW-DF2": 1.63, "optB88-vdW": 1.56}, "log10_rate_constant_per_second": {"r²SCAN+rVV10": [-5.7, -2.3, 0.1], "rev-vdW-DF2": [-6.9, -3.2, -0.7], "optB88-vdW": [-6.2, -2.6, -0.2], "spread": [1.2, 0.9, 0.8]}}, "log10_reverse_rate_constant_per_second": {"r²SCAN+rVV10": [1.6, 3.5, 4.8], "rev-vdW-DF2": [1.0, 3.0, 4.4], "optB88-vdW": [2.5, 4.2, 5.4], "spread": [1.5, 1.2, 1.0]}, "desorption_of_its_by_product": {"log10_prefactor_per_second_at_250_C": 15.5, "arrhenius_activation_energy_eV_at_250_C": {"r²SCAN+rVV10": 0.92, "rev-vdW-DF2": 0.74, "optB88-vdW": 0.67}, "log10_rate_constant_per_second": {"r²SCAN+rVV10": [4.4, 6.6, 8.0], "rev-vdW-DF2": [6.6, 8.3, 9.5], "optB88-vdW": [7.4, 9.0, 10.0], "spread": [3.0, 2.4, 2.0]}}, "log10_chance_that_a_colliding_molecule_reacts_before_it_leaves": {"r²SCAN+rVV10": [-15.2, -13.3, -12.0], "rev-vdW-DF2": [-18.2, -15.7, -14.0], "optB88-vdW": [-14.5, -12.7, -11.5], "spread": [3.7, 3.0, 2.5]}, "log10_rate_per_site_per_second_if_it_were_the_only_reaction": {"r²SCAN+rVV10": [-11.0, -9.1, -7.8], "rev-vdW-DF2": [-14.0, -11.5, -9.9], "optB88-vdW": [-10.3, -8.6, -7.4], "spread": [3.7, 2.9, 2.5]}}]}}, "run_times": ["annealing of the layer with the learned potential PET-MAD and D3(BJ), 2 runs (144 to 148 atoms): 318 to 647 s each on 16 vCPUs (AMD EPYC).", "search for the precursor's poses on the layer with the learned potential PET-MAD and D3(BJ), 2 runs (161 to 165 atoms): 887 to 975 s each on 16 vCPUs (AMD EPYC).", "search for the precursor's reaction in the layer with the learned potential PET-MAD and D3(BJ), 9 runs (161 to 165 atoms): 2,382 to 5,479 s each on 16 vCPUs (AMD EPYC, Intel Xeon).", "r²SCAN+rVV10 relaxation of a molecule in the DFT code, with the learned potential PET-MAD choosing the steps, 2 runs (2 to 17 atoms): 14 to 42 s each on 8 vCPUs (AMD EPYC).", "r²SCAN+rVV10 single point of a molecule in the DFT code, with a search for lower electronic states, 2 runs (2 to 17 atoms): 18 to 45 s each on 8 vCPUs (AMD EPYC).", "r²SCAN+rVV10 relaxation, with the learned potential PET-MAD choosing the steps, 17 runs (144 to 165 atoms): 150 to 2,627 s each on 16 vCPUs (AMD EPYC, Intel Xeon).", "anneals by molecular dynamics, and relaxations with a learned potential, and not DFT, 8 runs (161 to 165 atoms): 53 to 173 s each on one shared H100.", "a run of the DFT code that needed more memory, 35 runs (159 to 165 atoms): 862 to 6,042 s each on 16 vCPUs (AMD EPYC, Intel Xeon).", "r²SCAN+rVV10 single point, with a search for lower electronic states, 9 runs (161 to 165 atoms): 877 to 2,532 s each on 32 vCPUs (AMD EPYC, Intel Xeon).", "r²SCAN+rVV10 single point, with a search for lower electronic states, 6 runs (144 to 165 atoms): 949 to 2,913 s each on 16 vCPUs (AMD EPYC).", "r²SCAN+rVV10 search for a saddle in the DFT code, with the learned potential PET-MAD choosing the steps, 8 runs (161 to 165 atoms): 1,622 to 10,396 s each on 16 vCPUs (AMD EPYC, Intel Xeon).", "rev-vdW-DF2 single point, with a search for lower electronic states, 2 runs (144 to 148 atoms): 566 to 773 s each on 16 vCPUs (AMD EPYC).", "optB88-vdW single point, with a search for lower electronic states, 2 runs (144 to 148 atoms): 616 to 2,136 s each on 16 vCPUs (AMD EPYC, Intel Xeon).", "rev-vdW-DF2 single point of a molecule in the DFT code, with a search for lower electronic states, 2 runs (2 to 17 atoms): 12 to 36 s each on 8 vCPUs (AMD EPYC).", "optB88-vdW single point of a molecule in the DFT code, with a search for lower electronic states, 2 runs (2 to 17 atoms): 10 to 38 s each on 8 vCPUs (AMD EPYC).", "rev-vdW-DF2 single point, with a search for lower electronic states, 13 runs (159 to 165 atoms): 423 to 1,204 s each on 32 vCPUs (AMD EPYC, Intel Xeon).", "optB88-vdW single point, with a search for lower electronic states, 13 runs (159 to 165 atoms): 412 to 1,381 s each on 32 vCPUs (AMD EPYC, Intel Xeon).", "r²SCAN+rVV10 held relaxation, with the learned potential PET-MAD choosing the steps (161 atoms): 291 s on 16 vCPUs (AMD EPYC)."]}